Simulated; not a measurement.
{"formula": "SrFePuN3", "space_group": "P2_1/m", "property": "band gap", "method": {"name": "HSE06, without phonons or spin–orbit coupling", "program": "dft", "known_error": "We have no test on such magnets, and in our tests on four magnetic dioxides of actinides HSE06 missed the measured gap by 0.3 eV on average."}, "notes": ["Whether the gap is direct is judged in the zone of the magnetic cell, which is twice as large as the crystal's primitive cell and folds its bands.", "HSE06 can open a false gap in a magnetic chalcogenide, pnictide or intermetallic compound of V, Cr, Fe, Co or Ni that is really a metal, or make a real gap far too wide: in one of our tests three times the measured one.", "Spin–orbit coupling, which is left out, splits a partly filled f shell, and may change this gap markedly.", "The remaining notes are on the crystal's structure and ground state.", "A partly filled 5f shell has several states in r²SCAN, and a calculation can end in one that is up to 0.1 eV per atom above the lowest, with another gap and another ranking of the magnetic orders.", "r²SCAN puts the filled 5f levels of plutonium too high and the empty ones too low, so the real gap may be much wider than r²SCAN's.", "r²SCAN can choose the wrong magnetic order, or give one to a crystal that really has none."], "caution": "The crystal's structure or ground state is in some doubt; see the notes after the results.", "values": {"band_gap_eV": 1.99, "gap_type": "indirect", "least_direct_gap_eV": 2.05, "band_gap_with_spin_orbit_eV": null}, "structure": {"cell": {"a": 7.384, "b": 3.465, "c": 7.623, "beta": 100.8}, "sites": [["Sr", "2e", 0.1761, 0.25, 0.2006], ["Fe", "2e", 0.086, 0.25, 0.5924], ["Pu", "2e", 0.6491, 0.25, 0.1648], ["N", "2e", 0.1377, 0.25, 0.8462], ["N", "2e", 0.5619, 0.25, 0.8671], ["N", "2e", 0.8318, 0.25, 0.4942]], "relaxed_in": "r²SCAN", "starting_structure": "a calculated one from the Alexandria database"}, "ground_state": {"method": "r²SCAN", "program": "dft", "energy_above_hull_meV_per_atom": 38, "band_gap_eV": 0.49, "band_gap_with_spin_orbit_eV": 0.46, "magnetic_order": "antiferromagnetic", "kind_of_order_is_decided_in_this_method": false}, "notes_on_the_results": {"notes": ["HSE06 with spin–orbit coupling isn't set up here for magnets. The change that the coupling makes in r²SCAN would leave a gap of 1.96 eV, but what it does to this partly filled shell there needn't hold in HSE06.", "The remaining notes are on the crystal's structure and ground state.", "The ground state's moments on plutonium are the spins alone, without the orbital moments that spin–orbit coupling brings. The real moments on plutonium, and their order, may be quite different, or they may vanish.", "Its orders lie further apart than couplings of spins could put them, mostly by their fillings of the 5f orbitals, so the order is in doubt."]}, "run_times": {"this_property": ["HSE06 single point with band energies, 2 runs (24 atoms, 18 k-points, bands at 11 k-points, spin-polarised): 19 to 27 min each on 16 vCPUs (Intel Xeon).", "PBEsol+U single point, 2 runs (24 atoms, 10 k-points, spin-polarised): 16 to 45 s each on 4 vCPUs (AMD EPYC).", "PBEsol+U search for the lowest filling of the orbitals (24 atoms, 10 k-points, spin-polarised, light settings): 1.7 min on 4 vCPUs (AMD EPYC).", "Together these used 12 vCPU-hours."]}}